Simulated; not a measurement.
{"formula": "PuGeF7", "space_group": "P2_1", "property": "effective masses", "method": {"name": "r²SCAN without spin–orbit coupling or phonons, as the bare bands' conductivity masses, averaged over each edge's carriers at 300 K", "program": "The DFT code and BoltzTraP2 26.3.1"}, "notes": ["A carrier's mass is the harmonic mean over directions.", "The distance to the next band is the least at one k-point, among the states within 0.1 eV of the edge.", "A density-of-states mass is that of one band with both spins which would hold as many carriers.", "The moments are held in their order, which a real crystal may have lost at 300 K. Another order, even of nearly the same energy, can halve or double a heavy mass.", "Values are capped at 50 mₑ. A heavier mass is only rough, and the interpolation's noise can make it far too light.", "In reality an actinide's 5f bands are much changed by spin–orbit coupling and by correlation, which are left out, so the figures for any edge that is made of them are only a rough guide.", "Coordinates of k are in the reciprocal axes of the conventional cell.", "The remaining notes are on the crystal's structure and ground state.", "A partly filled 5f shell has several states in r²SCAN, and a calculation can end in one that is up to 0.1 eV per atom above the lowest, with another gap and another ranking of the magnetic orders.", "r²SCAN puts the filled 5f levels of plutonium too high and the empty ones too low, so the real gap may be much wider than r²SCAN's, as it was by 1.5 to 2 eV in our tests of three dioxides.", "r²SCAN can choose the wrong magnetic order, or give one to a crystal that really has none."], "caution": "Some of these results are doubtful; see the notes after them.", "structure": {"cell": {"a": 6.013, "b": 5.418, "c": 8.117, "beta": 100.64}, "sites": [["Pu", "2a", 0.174, 0, 0.1843], ["Ge", "2a", 0.2986, 0.9863, 0.7158], ["F", "2a", 0.0565, 0.1795, 0.7146], ["F", "2a", 0.0894, 0.355, 0.0313], ["F", "2a", 0.1231, 0.7153, 0.7117], ["F", "2a", 0.2489, -0.0038, 0.492], ["F", "2a", 0.3562, 0.9688, 0.9427], ["F", "2a", 0.4624, 0.2891, 0.2904], ["F", "2a", 0.5149, 0.75, 0.2695]], "relaxed_in": "r²SCAN", "starting_structure": "a guess, made by putting other elements into another crystal's structure, and relaxing or resizing it with learned potentials"}, "values": {"electron_mass_mₑ": "over 50", "electron_masses_by_direction_mₑ": {"along b": "over 50", "at 2° from c": "over 50", "at 2° from the normal to the bc plane": "over 50"}, "electron_density_of_states_mass_mₑ": 27, "effective_density_of_conduction_states_at_300_K_per_cm3": 3.5e+21, "conduction_bottom_at": "Γ", "distance_to_the_next_conduction_band_of_its_spin_eV": 0.0, "distance_to_the_conduction_bottom_of_the_other_spin_eV": 1.56, "hole_mass_mₑ": "over 50", "hole_masses_by_direction_mₑ": {"along b": "over 50", "at 3° from a": "over 50", "at 3° from the normal to the ab plane": "over 50"}, "hole_density_of_states_mass_mₑ": 30, "effective_density_of_valence_states_at_300_K_per_cm3": 4e+21, "valence_top_at": "zone-boundary point k = (0, 0, 0.5)", "distance_to_the_next_valence_band_of_its_spin_eV": 0.0, "distance_to_the_valence_top_of_the_other_spin_eV": "over 3"}, "ground_state": {"method": "r²SCAN", "program": "dft", "energy_above_hull_meV_per_atom": 0, "magnetic_order": "ferromagnetic", "kind_of_order_is_decided_in_this_method": false}, "notes_on_the_results": {"notes": ["The conduction band comes within 0.02 eV of its bottom at the zone-boundary point k = (0, 0, 0.5) too.", "Electrons, whose edge lies at Γ: 170 mₑ along b, 510 at 2° from c and 1400 at 2° from the normal to the bc plane, with a harmonic mean of 350. Their band comes within 0.02 eV of that edge at the zone-boundary point k = (0, 0, 0.5), where the gap counts as direct. Their density-of-states mass, that of one band with both spins which would hold as many carriers as all their valleys do, is 27.0 mₑ. At the edge's own wavevector, the next band of its spin lies 0.04 eV higher. Among the states within 0.1 eV of the edge, that vertical distance falls to zero. The other spin's edge lies about 1.56 eV higher.", "Holes, whose edge lies at the zone-boundary point k = (0, 0, 0.5): 150 mₑ along b, 190 at 3° from a and 540 at 3° from the normal to the ab plane, with a harmonic mean of 220. Their density-of-states mass, that of one band with both spins which would hold as many carriers as all their valleys do, is 29.6 mₑ. At the edge's own wavevector, the next band of its spin lies 0.03 eV lower. Among the states within 0.1 eV of the edge, that vertical distance falls to zero. The other spin's edge lies about 4.69 eV lower.", "HSE06 puts the conduction bottom at zone-boundary point k = (0.5, 0, 0), so the electrons' masses may differ from these.", "HSE06 puts the valence top at zone-boundary point k = (0.5, 0, 0), so the holes' masses may differ from these.", "The gap of these bands, 0.93 eV, is well under HSE06's, 3.67, so their edges may be other states than the real ones, or have other shapes.", "The remaining notes are on the crystal's structure and ground state.", "The ground state's moments on plutonium are the spins alone, without the orbital moments that spin–orbit coupling brings. The real moments on plutonium, and their order, may be quite different, or they may vanish.", "The magnetic order is undecided, since the lowest states are too close to rank with confidence."], "on_the_method": {"known_error": "We have no test on magnets or on bands as narrow as its electrons' and holes', whose masses depend strongly on the functional, and whose real carriers often hop as small polarons."}}, "run_times": {"this_property": ["r²SCAN single point with band energies, 5 runs (18 atoms, 144 k-points, spin-polarised): from 95 s (bands at 36 k-points) to 6.0 min (bands at 320 k-points) on 16 vCPUs, summing to 17 min.", "BoltzTraP2, band interpolation and Boltzmann transport (18 atoms, 8 bands, 63 irreducible k-points): 4 s on 4 vCPUs (AMD EPYC).", "Together these used 4.5 vCPU-hours."]}}